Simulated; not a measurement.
{"formula": "NbWIr6", "space_group": "P-6m2", "property": "relaxed structure and formation energy", "method": {"name": "r²SCAN", "program": "our DFT code", "known_error": "On alloys and other crystals with few anions or none in our tests, it missed measured formation enthalpies by 0.05 eV per atom and volumes by 1.5% on average. Its competing phases and elements may have used any of our builds. Put on one zero, their energies agreed within 0.13 meV per atom in nine of ten, but about one magnetic run in fifty ended in another state."}, "notes": ["A learned potential took the relaxation's first steps, and DFT finished it. No distortion of lower symmetry was looked for, except any that an order of spins or orbitals brings, so the crystal may be unstable against one.", "The values with spin–orbit coupling rest on a further run, with no atom moved. All the others leave it out. In our tests on six compounds, our DFT code and VASP differed by 0.01 eV per atom on average in the coupling's effect on the formation energy.", "The hull is built from a list of measured and predicted phases of these elements, in the same method. Most of those were relaxed by a learned potential and then loosely by DFT, which in a few left the potential's cell as it was.", "In our tests the cohesive energies of 22 transition metals missed by 0.4 eV per atom on average, and a compound carries its elements' errors in proportion.", "The states at the Fermi level are averaged over about 0.1 eV.", "A label such as Ir1 counts that element's sites, in the structure's order.", "The formation energy is relative to bcc Nb, bcc W and fcc Ir.", "Our list of phases has no other structure of this formula, so none was compared."], "structure": {"cell": {"a": 5.53, "c": 4.418}, "sites": [["Nb", "1a", 0, 0, 0], ["W", "1d", "1/3", "2/3", 0.5], ["Ir", "3j", 0.5, 0.5, 0], ["Ir", "3k", 0.8303, 0.1697, 0.5]], "relaxed_in": "r²SCAN", "before_relaxation": {"source": "a calculated one from the Open Quantum Materials Database", "space_group": "P-6m2", "cell": {"a": 5.567, "c": 4.449}, "sites": [["Nb", "1a", 0, 0, 0], ["W", "1d", "1/3", "2/3", 0.5], ["Ir", "3j", 0.5002, 0.4998, 0], ["Ir", "3k", 0.8304, 0.1696, 0.5]]}}, "values": {"formation_energy_eV_per_atom": -0.532, "energy_above_hull_meV_per_atom": 0, "cohesive_energy_eV_per_atom": 7.68, "band_gap_eV": 0.0, "states_at_fermi_level_per_eV_per_atom": 0.44, "unenhanced_sommerfeld_coefficient_mJ_per_K2_per_mol_of_atoms": 1.03, "density_g_per_cm3": 20.3, "volume_Å3_per_atom": 14.62, "magnetic_order": "none", "formation_energy_with_spin_orbit_eV_per_atom": -0.522, "band_gap_with_spin_orbit_eV": 0.0, "states_at_fermi_level_with_spin_orbit_per_eV_per_atom": 0.43, "dimensions_of_bonding": 3, "is_polar": false, "nearest_neighbours_Å": {"Ir–Ir": 2.71, "W–Ir": 2.73, "Nb–Ir": 2.74}, "neighbours": {"Nb": "12 Ir (6 at 2.74 and 6 at 2.76 Å) [anticuboctahedron]", "W": "12 Ir (6 at 2.73 and 6 at 2.76 Å) [anticuboctahedron]", "Ir1": "8 Ir (4 at 2.72 and 4 at 2.76 Å), 2 W at 2.73 Å and 2 Nb at 2.76 Å [anticuboctahedron]", "Ir2": "8 Ir (2 at 2.71, 4 at 2.72 and 2 at 2.82 Å), 2 Nb at 2.74 Å and 2 W at 2.76 Å [anticuboctahedron]"}, "shortest_distances_of_other_pairs_Å": {"Nb–W": 3.88}, "lowest_mixture_of_other_formulas": [{"formula": "WIr3", "space_group": "P6_3/mmc", "share_of_atoms": 0.5, "formation_energy_eV_per_atom": -0.367, "structure_is_from": "the Materials Project"}, {"formula": "NbIr3", "space_group": "P6_3/mmc", "share_of_atoms": 0.5, "formation_energy_eV_per_atom": -0.687, "structure_is_by_analogy": true}], "energy_above_that_mixture_meV_per_atom": -5}, "notes_on_the_results": {"notes": ["The NbIr₃ in the mixture lies 9 meV per atom below a measured form, which is in space group Pm-3m (COD 1538111).", "No lower state came from starting with parallel spins."]}, "run_times": {"relaxation_and_ground_state": ["The learned potential PET-MAD, first guess at the structure, which DFT may not use (8 atoms): 14 s on 4 vCPUs (AMD EPYC).", "Our DFT code, r²SCAN single point, 5 runs (8 atoms): from 9 s (392 k-points, light settings) to 18 s (392 k-points, spin-polarised, light settings) on 4 vCPUs, summing to 73 s.", "Our DFT code, r²SCAN relaxation (8 atoms, 441 k-points, 5 steps): 21 s on 4 vCPUs (AMD EPYC).", "Our DFT code, r²SCAN relaxation (8 atoms, 891 k-points, 4 steps): 15 s on 16 vCPUs (AMD EPYC).", "Our DFT code, r²SCAN single point with band energies (8 atoms, 441 k-points, bands at 166 k-points): 27 s on 4 vCPUs (AMD EPYC).", "Our DFT code, r²SCAN single point with density of states (8 atoms, 189 k-points, 1,512-point k-mesh for the density of states): 19 s on 4 vCPUs (AMD EPYC).", "Our DFT code, r²SCAN+SOC single point with density of states (8 atoms, 189 k-points, 1,512-point k-mesh for the density of states): 21 s on 16 vCPUs (AMD EPYC).", "Together these used 20 vCPU-minutes."]}}